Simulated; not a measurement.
{"material": "amorphous BNbO₄ on Ge", "family": "amorphous insulators on silicon, germanium and other cubic channels", "design": {"channel": "Ge", "host": "B", "guest": "Nb", "share": 0.5, "nitrogen": 0}, "what": "one cell of amorphous BNbO₄", "formula": "Nb18B18O72", "method": "Quenched from the melt with the learned potential PET-MAD, which also gave the vibrations, and relaxed with its cell in r²SCAN (our DFT code). The gap with vibrations is from one snapshot, so its difference from the gap at rest is noisy. A gap is at Γ. It passes over one filled level for every 20 anions, and up to as many empty ones that are spread over fewer than ten atoms. The number of empty levels that are passed over is 0 in r²SCAN, 0 in HSE06, and in dielectric-dependent PBE0 0 at rest and 4 in the snapshot. So those four gaps may not all end on the same level. With no empty level passed over in each, and the same filled ones, the gaps would be 3.88, 4.95, 6.29 and 5.80 eV. Our DFT code is version 0.2.0, and VASP is version 6.6.1, in our patched build r10. PET-MAD gives forces in two ways, as the gradient of its energy and by a quicker direct prediction, which needn't agree with it. This cell was quenched with the gradient, and the glasses in the method's own check against measurements with the direct forces. The optical permittivity is from r²SCAN in VASP.", "check_against_measurements": {"summary": "This method failed its check, against internal photoemission from one group on 12 channels and photoemission from seven groups on silicon. Between channels, a change in the insulator's conduction edge over the channel's valence edge was 0.68 eV off (root mean square), where 0.5 was allowed and predicting no change gives 0.70. A change of insulator was 0.69 eV off for electrons, against 0.64, and 0.87 for holes, against 0.92. Without silica, both were about twice as far off as predicting no change. Against internal photoemission, the conduction edges of insulators other than silica lay 0.5 eV too low on silicon, on average, and 0.5 eV too high on germanium. Barriers for holes were 0.7 eV too high on average, and Al₂O₃'s and HfO₂'s on silicon 0.9 to 2.3 eV too high. Nine of the alloy channels weren't compared, SiGe among them. The channel's gap, which the barrier for electrons subtracts, is unchecked, as are the density, the permittivity and the bonds.", "properties": {}}, "caveats": ["By our own rule, a cell is partly crystallised if its cations' strongest Bragg peak is over half a perfect crystal's. Glassy ones have 0.15 to 0.4 of it, and some lie between.", "The hybrid's gaps of these glasses can miss those of real films by about 2 eV either way. Silica's is 9.9 eV against a measured 8.9 (Afanas'ev and Stesmans, 2000)."], "quench_ps": 14.1, "partly_crystallised": false, "density_g_cm3": 3.051, "optical_permittivity_zz": 3.221, "gap_ev": {"r2scan": 3.876, "hse06": 4.951, "dielectric_dependent_pbe0": 6.288, "dielectric_dependent_pbe0_with_vibrations": 6.219}, "cations": {"B": {"anions_around": 3.0, "median_bond_angstrom": 1.368}, "Nb": {"anions_around": 5.278, "median_bond_angstrom": 1.938}}, "largest_force_left_ev_angstrom": 0.574, "structure_from_learned_potential": {"lattice_angstrom": [[12.126, 0.0, 0.0], [0.0, 12.126, 0.0], [0.0, 0.0, 12.126]], "sites_fractional": [["O", 0.4458, 0.9638, 0.5368], ["B", 0.1939, 0.004, 0.0983], ["O", 0.8305, 0.3257, 0.2977], ["O", 0.413, 0.6765, 0.8181], ["Nb", 0.4079, 0.8787, 0.4315], ["B", 0.9402, 0.0097, 0.3949], ["O", 0.6901, 0.1206, 0.4557], ["O", 0.989, 0.4572, 0.4091], ["B", 0.9923, 0.9126, 0.5756], ["O", 0.6364, 0.7967, 0.9864], ["O", 0.288, 0.7414, 0.1935], ["O", 0.886, 0.6845, 0.3363], ["Nb", 0.4132, 0.9863, 0.892], ["O", 0.9346, 0.1142, 0.3532], ["O", 0.7464, 0.0782, 0.0972], ["O", 0.2536, 0.0658, 0.17], ["B", 0.3381, 0.6609, 0.1317], ["B", 0.747, 0.3893, 0.3436], ["O", 0.5372, 0.039, 0.8149], ["O", 0.665, 0.2299, 0.8893], ["O", 0.637, 0.5201, 0.6201], ["O", 0.5627, 0.5237, 0.405], ["O", 0.6479, 0.665, 0.8242], ["O", 0.0161, 0.6847, 0.8288], ["O", 0.2101, 0.8917, 0.094], ["B", 0.3294, 0.4572, 0.1696], ["Nb", 0.7991, 0.8186, 0.286], ["O", 0.9855, 0.9933, 0.4963], ["O", 0.8358, 0.3765, 0.0481], ["O", 0.9035, 0.9211, 0.3325], ["O", 0.4418, 0.8472, 0.923], ["O", 0.9322, 0.052, 0.0416], ["O", 0.2764, 0.4045, 0.254], ["Nb", 0.5434, 0.4143, 0.5218], ["Nb", 0.9439, 0.2689, 0.3882], ["Nb", 0.001, 0.6217, 0.4119], ["O", 0.7211, 0.4867, 0.2923], ["O", 0.6961, 0.818, 0.4064], ["O", 0.0456, 0.869, 0.8799], ["O", 0.1245, 0.0505, 0.0223], ["Nb", 0.7102, 0.4591, 0.9854], ["O", 0.5696, 0.0569, 0.1747], ["B", 0.8928, 0.7232, 0.6048], ["O", 0.2666, 0.6457, 0.5939], ["O", 0.4112, 0.1977, 0.2735], ["O", 0.1323, 0.5816, 0.329], ["O", 0.3294, 0.5007, 0.7791], ["O", 0.1603, 0.8588, 0.2787], ["Nb", 0.9888, 0.3701, 0.0541], ["B", 0.5202, 0.3744, 0.1399], ["O", 0.0816, 0.7613, 0.4288], ["Nb", 0.1159, 0.9792, 0.7939], ["Nb", 0.5164, 0.6889, 0.9413], ["B", 0.2209, 0.8299, 0.1887], ["O", 0.1144, 0.4914, 0.7011], ["O", 0.6954, 0.4456, 0.8372], ["Nb", 0.7656, 0.7149, 0.0018], ["Nb", 0.1534, 0.4286, 0.3526], ["O", 0.4816, 0.5297, 0.9085], ["B", 0.6417, 0.5555, 0.3342], ["O", 0.8865, 0.2588, 0.5274], ["O", 0.4705, 0.312, 0.4208], ["Nb", 0.7252, 0.2188, 0.5506], ["Nb", 0.6826, 0.1069, 0.8236], ["O", 0.7877, 0.0313, 0.9134], ["O", 0.7099, 0.9264, 0.2133], ["O", 0.8772, 0.4987, 0.7381], ["Nb", 0.7225, 0.5717, 0.7309], ["B", 0.4059, 0.5629, 0.8319], ["O", 0.0949, 0.2777, 0.3613], ["O", 0.0421, 0.4503, 0.9296], ["B", 0.4748, 0.2839, 0.3152], ["O", 0.5455, 0.3334, 0.2424], ["O", 0.2915, 0.5588, 0.1389], ["O", 0.6019, 0.3792, 0.0644], ["Nb", 0.0085, 0.5323, 0.7999], ["B", 0.1665, 0.8168, 0.3851], ["O", 0.2741, 0.997, 0.8202], ["B", 0.6749, 0.0201, 0.1619], ["B", 0.9755, 0.7822, 0.8735], ["B", 0.6131, 0.7461, 0.3805], ["O", 0.8017, 0.6927, 0.6607], ["O", 0.414, 0.4574, 0.5835], ["O", 0.046, 0.4157, 0.1798], ["O", 0.5082, 0.7564, 0.4145], ["B", 0.0276, 0.1087, 0.0318], ["O", 0.8704, 0.7908, 0.9098], ["O", 0.7019, 0.3587, 0.4421], ["Nb", 0.2664, 0.5107, 0.6315], ["O", 0.0481, 0.1023, 0.8081], ["O", 0.41, 0.0608, 0.0256], ["O", 0.4108, 0.9535, 0.2923], ["O", 0.43, 0.6835, 0.0728], ["B", 0.8226, 0.0544, 0.0182], ["O", 0.075, 0.925, 0.6524], ["O", 0.9607, 0.6412, 0.5637], ["O", 0.6484, 0.6665, 0.3051], ["O", 0.2135, 0.4339, 0.4909], ["O", 0.2574, 0.8417, 0.4473], ["O", 0.0295, 0.2212, 0.0381], ["O", 0.6439, 0.5973, 0.0332], ["Nb", 0.4127, 0.0703, 0.1909], ["O", 0.9138, 0.833, 0.5859], ["O", 0.7472, 0.1331, 0.6851], ["O", 0.8321, 0.5749, 0.961], ["O", 0.4175, 0.4125, 0.1157], ["O", 0.5969, 0.2938, 0.608], ["O", 0.8193, 0.7527, 0.1412]]}, "structure_after_r2scan": {"lattice_angstrom": [[12.045, -0.072, -0.301], [-0.072, 11.625, -0.255], [-0.301, -0.255, 11.749]], "sites_fractional": [["O", 0.4623, 0.9795, 0.6107], ["B", 0.1388, 0.9785, 0.1657], ["O", 0.8234, 0.336, 0.2791], ["O", 0.3874, 0.7198, 0.8294], ["Nb", 0.4147, 0.9015, 0.4904], ["B", 0.9426, 0.0123, 0.394], ["O", 0.6928, 0.1234, 0.4319], ["O", 0.0012, 0.4456, 0.4137], ["B", 0.9959, 0.9189, 0.5789], ["O", 0.6909, 0.801, 0.9735], ["O", 0.3251, 0.8243, 0.1571], ["O", 0.8945, 0.6736, 0.3785], ["Nb", 0.4394, 0.0167, 0.8855], ["O", 0.9318, 0.116, 0.3471], ["O", 0.6711, 0.028, 0.068], ["O", 0.2388, 0.0315, 0.1956], ["B", 0.3811, 0.722, 0.1318], ["B", 0.7377, 0.4, 0.3245], ["O", 0.5446, 0.1306, 0.8384], ["O", 0.7547, 0.2768, 0.9007], ["O", 0.6428, 0.537, 0.5827], ["O", 0.5401, 0.5314, 0.3775], ["O", 0.6188, 0.6778, 0.7858], ["O", 0.0381, 0.6345, 0.8343], ["O", 0.1327, 0.8633, 0.1866], ["B", 0.3565, 0.5108, 0.1719], ["Nb", 0.8064, 0.7983, 0.3005], ["O", 0.9847, 0.0053, 0.5036], ["O", 0.8356, 0.4345, 0.0515], ["O", 0.9157, 0.9114, 0.3309], ["O", 0.5098, 0.8833, 0.8907], ["O", 0.8692, 0.0062, 0.0772], ["O", 0.2893, 0.4348, 0.2229], ["Nb", 0.533, 0.4236, 0.5031], ["Nb", 0.9409, 0.2836, 0.3751], ["Nb", 0.027, 0.6207, 0.4354], ["O", 0.7084, 0.5016, 0.278], ["O", 0.7163, 0.8374, 0.432], ["O", 0.1015, 0.8231, 0.8857], ["O", 0.0596, 0.0452, 0.1207], ["Nb", 0.6993, 0.4452, 0.9467], ["O", 0.538, 0.968, 0.1923], ["B", 0.9072, 0.7238, 0.6232], ["O", 0.1907, 0.6091, 0.5412], ["O", 0.4173, 0.1878, 0.2346], ["O", 0.1243, 0.5787, 0.3139], ["O", 0.2993, 0.5432, 0.7523], ["O", 0.2579, 0.797, 0.3365], ["Nb", 0.9637, 0.3523, 0.031], ["B", 0.5258, 0.3926, 0.1215], ["O", 0.0923, 0.7761, 0.4379], ["Nb", 0.1422, 0.9561, 0.8078], ["Nb", 0.5309, 0.7091, 0.92], ["B", 0.234, 0.8234, 0.2274], ["O", 0.1061, 0.4313, 0.6679], ["O", 0.6523, 0.441, 0.7952], ["Nb", 0.7932, 0.6957, 0.0058], ["Nb", 0.157, 0.4193, 0.3085], ["O", 0.4612, 0.5541, 0.8865], ["B", 0.629, 0.5698, 0.326], ["O", 0.8846, 0.2686, 0.5185], ["O", 0.4624, 0.3111, 0.3944], ["Nb", 0.7254, 0.2303, 0.5325], ["Nb", 0.6997, 0.1499, 0.8241], ["O", 0.7707, 0.0322, 0.9017], ["O", 0.7162, 0.8924, 0.2083], ["O", 0.8572, 0.466, 0.6921], ["Nb", 0.7172, 0.5765, 0.7189], ["B", 0.3779, 0.6011, 0.8201], ["O", 0.0817, 0.2719, 0.3077], ["O", 0.0041, 0.3941, 0.8829], ["B", 0.4752, 0.2812, 0.2856], ["O", 0.5468, 0.3326, 0.2167], ["O", 0.3304, 0.626, 0.1712], ["O", 0.5904, 0.3729, 0.0313], ["Nb", 0.9944, 0.4936, 0.7565], ["B", 0.1995, 0.8086, 0.4366], ["O", 0.298, 0.9959, 0.8104], ["B", 0.6428, 0.962, 0.1567], ["B", 0.0225, 0.7378, 0.8933], ["B", 0.6235, 0.7722, 0.4082], ["O", 0.8177, 0.699, 0.6826], ["O", 0.4062, 0.4671, 0.5735], ["O", 0.0621, 0.4107, 0.1359], ["O", 0.5223, 0.7862, 0.4496], ["B", 0.9584, 0.0802, 0.0841], ["O", 0.9319, 0.7558, 0.9549], ["O", 0.6939, 0.3664, 0.4223], ["Nb", 0.245, 0.4864, 0.603], ["O", 0.0734, 0.0705, 0.8668], ["O", 0.3997, 0.0469, 0.0309], ["O", 0.4023, 0.9956, 0.3643], ["O", 0.4709, 0.7272, 0.0699], ["B", 0.7706, 0.0194, 0.0181], ["O", 0.0825, 0.9302, 0.6587], ["O", 0.9811, 0.6363, 0.599], ["O", 0.6482, 0.688, 0.3211], ["O", 0.2256, 0.3999, 0.4508], ["O", 0.2659, 0.8524, 0.5264], ["O", 0.9436, 0.1935, 0.0568], ["O", 0.6494, 0.5937, 0.008], ["Nb", 0.3964, 0.034, 0.2052], ["O", 0.9197, 0.8329, 0.5857], ["O", 0.7466, 0.149, 0.6785], ["O", 0.808, 0.5698, 0.8851], ["O", 0.4475, 0.4757, 0.1163], ["O", 0.5923, 0.3019, 0.5895], ["O", 0.8276, 0.7024, 0.1634]]}, "run_times": ["r²SCAN and HSE06 on the channel's crystal in our DFT code (8 atoms): 44 s on 16 vCPUs (Intel Xeon).", "melt and quench of the insulator on the channel with PET-MAD, 10 runs (242 atoms): 735 to 2,216 s each on 16 vCPUs (AMD EPYC, Intel Xeon).", "r²SCAN relaxation of the stack in our DFT code, 10 runs (242 atoms): 326 to 765 s each on 16 vCPUs (Intel Xeon).", "melt, quench and vibrations of the glass with PET-MAD, on its energy's gradient, 6 runs (108 atoms): 3,241 to 3,745 s each on 4 vCPUs (AMD EPYC).", "r²SCAN relaxation of the glass in our DFT code, 6 runs (108 atoms): 176 to 920 s each on 16 vCPUs (AMD EPYC, Intel Xeon).", "levels of the glass in our DFT code, once with HSE06 and twice with dielectric-dependent PBE0, 6 runs (108 atoms): 249 to 489 s each on 16 vCPUs (AMD EPYC, Intel Xeon)."]}